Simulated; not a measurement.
{"formula": "Np2Pt2In", "space_group": "P4/mbm", "property": "Bader charges", "method": {"name": "r²SCAN, with Bader's analysis of the density", "program": "our DFT code", "known_error": "In our tests on over 100 crystals, our DFT code's and VASP's mean charges of an element differed by 0.01 e in the median, and by about 0.3 e at most, in perchlorates, where our DFT code's match a calculation with all the electrons."}, "notes": ["Sites are numbered by element in the order of the structure's list, and are given only where an element's atoms differ by 0.05 e or more.", "A range is over the atoms of one site, which the magnetic order or its distortion makes unlike.", "A Bader charge is not an oxidation state: in a salt it's usually smaller, and in an alloy it also counts how the atoms share the space.", "Our own script averages the atoms' charges, and gives any maximum of the density on a bond between two like atoms of a non-metal or metalloid to those atoms.", "Electrons between the atoms, as in an electride, count as an atom's unless the density has a maximum there.", "The values leave out spin–orbit coupling.", "The remaining notes are on the crystal's structure and ground state.", "A partly filled 5f shell has several states in r²SCAN, and a calculation can end in one that is up to 0.1 eV per atom above the lowest, with another gap and another ranking of the magnetic orders. In our tests, r²SCAN's volumes for metals with moments on uranium, plutonium or americium ran from 6% too small to 15% too large.", "The ground state's moments on neptunium are the spins alone, without the orbital moments that spin–orbit coupling brings. The real moments on neptunium, and their order, may be quite different, and in many such metals they vanish.", "DFT can miss strong correlation in the 5f bands of neptunium, so the real states at the Fermi level may be quite different.", "r²SCAN can give a metal moments that are too large, or that the real one lacks, and can choose the wrong order."], "caution": "The crystal's structure or ground state is in some doubt; see the notes after the results.", "structure": {"cell": {"a": 7.764, "c": 3.811}, "sites": [["Np", "4g", 0.1699, 0.6699, 0], ["Pt", "4h", 0.3676, 0.8676, 0.5], ["In", "2b", 0, 0, 0.5]], "relaxed_in": "r²SCAN", "starting_structure": "a calculated one from the Materials Project"}, "values": {"mean_charges_e": {"Np": 1.48, "Pt": -1.42, "In": -0.11}, "charges_of_unlike_sites_e": {"In": {"from": -0.2, "to": -0.02}}, "mean_basin_volumes_Å3": {"Np": 20.8, "Pt": 24.5, "In": 24.4}}, "ground_state": {"method": "r²SCAN", "program": "our DFT code", "energy_above_hull_meV_per_atom": 7, "magnetic_order": "antiferromagnetic"}, "notes_on_the_results": {"notes": ["The remaining notes are on the crystal's structure and ground state.", "In its magnetic order, a distortion shifts atoms by up to 0.07 Å, which is averaged out in the structure that is given."]}, "run_times": {"this_property": ["Our DFT code, r²SCAN single point with Bader charges (20 atoms, 224 k-points, spin-polarised): 6.5 min on 16 vCPUs (AMD EPYC)."]}}